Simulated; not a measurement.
{"formula": "BaYAgS3", "space_group": "Cmcm", "property": "Seebeck coefficient against doping and temperature", "of": {"carriers": "electrons"}, "method": {"name": "Boltzmann equation at a constant relaxation time, on r²SCAN's bands with spin–orbit coupling", "program": "The DFT code and BoltzTraP2 26.3.1", "known_error": "In our only tests with gaps over 1 eV in r²SCAN, on three oxides and TiCoSb, whose gaps reach 2.2 eV, it fell short of all 14 measured coefficients, typically by a third. Our checks add no k-points between the lines that a note describes, so a value can occasionally be off by several times what they show, above all where many bands cross near an edge, as in a supercell."}, "notes": ["Each mass is that of one parabolic band with as many electrons and the same conductivity or Seebeck coefficient.", "The values without an axis are for grains of all orientations side by side.", "While one sign of carrier conducts, the coefficient depends on how the relaxation time changes with energy, and not on its length. The second set of values has scattering in proportion to the density of states, which in doped crystals missed measurements by more, nearly always falling short, and sometimes had the wrong sign.", "The highest power factor is sought among the dopings of 10¹⁷ to 10²¹ per cm³ that give the coefficient the carriers' own sign, and leave the Fermi level within 0.5 eV of the gap.", "Doping only moves the Fermi level in the static crystal's bands, which is crude at 10²¹ per cm³. Phonon drag and polarons are left out, and whether the crystal can be so doped or so heated isn't calculated.", "The remaining notes are on the crystal's structure and ground state.", "r²SCAN puts Cu's and Ag's filled d levels too high, so such a compound's gap is typically 0.6 to 1.1 eV too narrow, and can close."], "values": {"net_doping_per_cm3": [1e+18, 1e+19, 1e+20, 1e+21], "seebeck_coefficient_microvolt_per_K": {"300 K": [-462, -268, -103, -27], "600 K": [-555, -358, -174, -53], "900 K": [-611, -413, -223, -76]}, "seebeck_coefficient_with_scattering_by_density_of_states_microvolt_per_K": {"300 K": [-415, -223, -70, -9], "600 K": [-504, -308, -129, -23], "900 K": [-556, -359, -171, -38]}, "seebeck_coefficient_by_axis_microvolt_per_K": {"a": {"300 K": [-464, -270, -105, -30], "600 K": [-559, -362, -178, -60], "900 K": [-617, -419, -229, -85]}, "b": {"300 K": [-463, -268, -103, -18], "600 K": [-554, -357, -172, -35], "900 K": [-604, -407, -215, -50]}, "c": {"300 K": [-457, -262, -97, null], "600 K": [-546, -350, -165, -51], "900 K": [-601, -403, -214, -70]}}, "conductivity_over_relaxation_time_1e18_per_ohm_m_s": {"300 K": [0.039, 0.39, 3.8, 33], "600 K": [0.037, 0.37, 3.7, 32], "900 K": [0.036, 0.36, 3.6, 31]}, "conductivity_over_relaxation_time_by_axis_1e18_per_ohm_m_s": {"a": {"300 K": [0.063, 0.63, 6.3, 60], "600 K": [0.063, 0.63, 6.2, 60], "900 K": [0.062, 0.62, 6.2, 59]}, "b": {"300 K": [0.028, 0.28, 2.7, 21], "600 K": [0.027, 0.27, 2.7, 20], "900 K": [0.026, 0.26, 2.5, 19]}, "c": {"300 K": [0.025, 0.24, 2.3, null], "600 K": [0.023, 0.22, 2.1, 17], "900 K": [0.021, 0.21, 2.0, 16]}}, "undoped_seebeck_coefficient_microvolt_per_K": {"900 K": -338}, "undoped_seebeck_coefficient_with_scattering_by_density_of_states_microvolt_per_K": {"900 K": -794}, "undoped_seebeck_coefficient_by_axis_microvolt_per_K": {"a": {"900 K": -502}, "b": {"900 K": -388}, "c": {"900 K": null}}, "undoped_conductivity_over_relaxation_time_1e18_per_ohm_m_s": {"900 K": 2.4e-05}, "undoped_conductivity_over_relaxation_time_by_axis_1e18_per_ohm_m_s": {"a": {"900 K": 3.7e-05}, "b": {"900 K": 1.7e-05}, "c": {"900 K": 1.8e-05}}, "undoped_carriers_of_each_sign_per_cm3": {"900 K": 430000000000000.0}, "fermi_level_above_the_conduction_band_bottom_eV": {"300 K": [-0.07, -0.01, 0.09, 0.41], "600 K": [-0.2, -0.08, 0.07, 0.4], "900 K": [-0.35, -0.17, 0.03, 0.39]}, "conductivity_mass_in_electron_masses": {"300 K": [0.73, 0.73, 0.75, 0.86], "600 K": [0.75, 0.75, 0.77, 0.87], "900 K": [0.78, 0.78, 0.79, 0.9]}, "seebeck_mass_in_electron_masses": {"300 K": [0.78, 0.79, 0.81, 0.9], "600 K": [0.81, 0.81, 0.82, 0.89], "900 K": [0.83, 0.83, 0.84, 0.87]}, "highest_power_factor_over_relaxation_time_1e10_W_per_m_K2_s": {"300 K": 4.1, "600 K": 12, "900 K": 21}, "doping_at_that_power_factor_per_cm3": {"300 K": 7e+19, "600 K": 2e+20, "900 K": 4e+20}, "seebeck_coefficient_at_that_power_factor_microvolt_per_K": {"300 K": -128, "600 K": -126, "900 K": -133}, "gap_of_these_bands_eV": 1.99}, "structure": {"cell": {"a": 4.131, "b": 13.728, "c": 10.35}, "sites": [["Ag", "4c", 0, 0.4682, 0.25], ["Ba", "4c", 0, 0.7462, 0.25], ["Y", "4a", 0, 0, 0], ["S", "4c", 0, 0.076, 0.25], ["S", "8f", 0, 0.3666, 0.05]], "relaxed_in": "r²SCAN", "starting_structure": "a calculated one from the Alexandria database"}, "ground_state": {"method": "r²SCAN", "program": "dft", "energy_above_hull_meV_per_atom": 0, "magnetic_order": "none"}, "notes_on_the_results": {"notes": ["The bands have a gap of 1.99 eV, against a gap of 1.99 eV without spin–orbit coupling.", "Within 0.3 eV of their bottom, the conduction bands have minima at the zone-boundary point k = (0, 1, 0) (one valley). Here k is in the reciprocal axes of the conventional cell. Valleys with a barrier of under 15 meV between them count as one. Where two bands cross, the interpolation can make the crossing look like a valley.", "The sums count the calculated bands' states within 1.2 eV of the band edges, with BoltzTraP2's limit on the Fermi function's argument (fd._FD_XMAX) set to 60. For the second set, our script finds the mean squared velocity at each energy in bins of 0.005 meV, on up to eight randomly shifted k-meshes.", "BoltzTraP2 interpolated the bands from 361 k-points that symmetry leaves distinct, and misses further points near the edges by about 1 meV. The crystal's lattice planes lie up to 10.4 Å apart, so each k-point near a band edge was put on a line of 12 across the zone, at right angles to those planes. As a check, the sums were repeated with lines of half as many, and with a Fourier series that is smoother from one line to the next, each time with other random shifts. That changes the given tables of Seebeck coefficients and conductivities by 5% or less, with a coefficient's size taken as at least 86 μV/K and at most 500. Any that it changes by over 5%, or doesn't give, is null, as is an axis's coefficient wherever its conductivity is. So is any mass or power factor that rests on one, or itself changes by over 10%, or whose best doping isn't settled.", "The undoped values hang on the gap, and the coefficient above all on the assumption that electrons and holes have the same relaxation time. At 900 K they hold only for a perfect crystal, since a real one's defects can outnumber so few carriers. At 300 and 600 K so few carriers cross the gap that they aren't given."]}, "run_times": {"this_property": ["r²SCAN+SOC single point with band energies, 3 runs (12 atoms, 48 k-points): from 22 s (bands at 34 k-points) to 39 s (bands at 90 k-points) on 16 vCPUs (Intel Xeon), summing to 99 s.", "r²SCAN+SOC single point with band energies (12 atoms, 48 k-points, bands at 207 k-points): 2.4 min on 16 vCPUs (Intel Xeon).", "BoltzTraP2, band interpolation and Boltzmann transport, 3 runs (12 atoms, 11 bands): from 16 s (251 irreducible k-points) to 18 s (361 irreducible k-points) on 4 vCPUs (AMD EPYC), summing to 50 s.", "BoltzTraP2, band interpolation and search for valleys (12 atoms, 11 bands, 160 irreducible k-points): 3 s on 4 vCPUs (AMD EPYC).", "Together these used 68 vCPU-minutes."]}}